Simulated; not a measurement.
{"formula": "Na3Er2TmTe6", "space_group": "C2/m", "property": "band gap", "method": {"name": "HSE06, without phonons or spin–orbit coupling, but for the values that name the coupling", "program": "our DFT code", "known_error": "In our tests on six semiconductors with 4f electrons in the core, HSE06's gap was narrower than the measured one, mostly an edge of absorption, by 0.35 eV on average and by up to 0.6."}, "notes": ["HSE06's band edges were sought on its k-mesh, at points where the ground state's bands lie at or near their edges, and where its own levels pointed to a narrower gap. So a place that symmetry doesn't fix is usually taken from those bands, and is only rough.", "Real 4f levels can lie within the gap, and absorb light below it.", "Coordinates of k are in the reciprocal axes of the conventional cell.", "The remaining notes are on the crystal's structure and ground state.", "Er and Tm are calculated as trivalent, with their 4f electrons held in the core, so those moments and levels are left out. Their PAW files are pslibrary's, regenerated with an added f projector that was set by agreement with VASP.", "Tm's empty 4f level may really lie below the conduction band, and narrow the gap.", "The ground state's values with spin–orbit coupling are our DFT code's without it, plus the changes that VASP finds in r²SCAN, since our DFT code can't add it with our PAW files that hold 4f electrons in the core."], "caution": "The crystal's structure or ground state is in some doubt; see the notes after the results.", "values": {"band_gap_eV": 1.82, "gap_type": "indirect", "valence_top_at": "Γ", "conduction_bottom_at": "zone-boundary point k = (0, 1, 0)", "least_direct_gap_eV": 2.53, "least_direct_gap_at": "near k = (0, 0.8, 0.01)", "band_gap_with_spin_orbit_eV": 1.51, "least_direct_gap_with_spin_orbit_eV": 2.39}, "structure": {"cell": {"a": 7.535, "b": 13.049, "c": 7.835, "beta": 108.69}, "sites": [["Na", "2a", 0, 0, 0], ["Na", "4g", 0, 0.333, 0], ["Er", "4h", 0, 0.1666, 0.5], ["Tm", "2d", 0, 0.5, 0.5], ["Te", "4i", 0.2453, 0, 0.7328], ["Te", "8j", 0.2437, 0.3338, 0.7327]], "relaxed_in": "r²SCAN+rVV10", "starting_structure": "a calculated one from the Alexandria database"}, "ground_state": {"method": "r²SCAN+rVV10", "program": "our DFT code", "energy_above_hull_meV_per_atom": 0, "band_gap_eV": 1.49, "band_gap_with_spin_orbit_eV": 1.17, "magnetic_order_without_4f_moments": "none"}, "notes_on_the_results": {"notes": ["The gap with spin–orbit coupling is HSE06's, less the 0.31 eV that the coupling takes from the gap in VASP's r²SCAN on this structure. That is only an estimate, and may be too wide, since VASP's band edges weren't searched for. The least direct gap with it is estimated in the same way. The coupling can't be added in our DFT code, since our PAW files with 4f electrons in the core are only scalar-relativistic.", "The remaining notes are on the crystal's structure and ground state.", "The ground state's band edges weren't searched for again with spin–orbit coupling, so its gap with that may be too wide."]}, "run_times": {"this_property": ["Our DFT code, HSE06 single point with band energies (12 atoms, 36 k-points, bands at 5 k-points): 2.8 min on 16 vCPUs (Intel Xeon)."]}}